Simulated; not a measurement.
{"material": "amorphous La₀.₆Tm₀.₄O₁.₅ on 4H-SiC", "family": "amorphous insulators on GaN and silicon carbide", "design": {"channel": "4H-SiC", "host": "La", "guest": "Tm", "share": 0.4, "nitrogen": 0}, "what": "one cell of amorphous La₀.₆Tm₀.₄O₁.₅", "formula": "La23Tm15O57", "method": "Quenched from the melt with the learned potential PET-MAD, which also gave the vibrations, and relaxed with its cell in r²SCAN (our DFT code). The gap with vibrations is from one snapshot, so its difference from the gap at rest is noisy. A gap is at Γ. It passes over one filled level for every 20 anions, and up to as many empty ones that are spread over fewer than ten atoms. The optical permittivity is from r²SCAN in VASP.", "check_against_measurements": {"summary": "Barriers for holes were compared with 18 photoemission values from three groups, mostly of simple oxides on GaN. A change of insulator within one group's values was 0.63 eV off, against 1.03 eV for predicting no change, but among the metal oxides alone it was hardly better than predicting no change. Barriers for electrons failed the same check (1.6 eV off, no better than no change), and oxynitrides, the interface's own dipole and the other properties are unchecked.", "properties": {"barrier for holes": {"bar": "missed, with an error in a change of 0.63 eV, where 0.5 was allowed and predicting no change gives 1.03", "least_change_taken_as_resolved": "0.65 eV"}}, "failed": {"barrier for electrons": "an error in a change of 1.63 eV, against a bar of 0.50 and 1.60 for predicting no change"}}, "known_limit": "Against 12 measured cases on GaN and SiC, ten of this method's conduction edges were within about 0.8 eV, as often high as low. MgO's was about 3 eV too low, and that of an oxide of Al and Ti 1.5 eV too high. So a change in the barrier for electrons between insulators was no better than predicting none. Where our DFT code holds a lanthanide's 4f shell in the core, it uses pslibrary's PAW files with an added f projector. That projector was set by agreement with VASP, so a repeat in VASP isn't wholly independent.", "caveats": ["The learned potential treated Tm as Lu. DFT has Tm with its 4f shell in the core, so the edges leave out any 4f levels.", "By our own rule, a cell is partly crystallised if its cations' strongest Bragg peak is over half a perfect crystal's. Glassy ones have 0.15 to 0.4 of it, and some lie between.", "The hybrid's gaps of these glasses can miss those of real films by about 2 eV either way. Silica's is 9.9 eV against a measured 8.9 (Afanas'ev and Stesmans, 2000), and MgO's barriers on GaN are 2.3 eV for holes and 0.1 for electrons, against a measured 1.2 and 2.8 (Supardan and colleagues, 2019)."], "quench_ps": 14.1, "partly_crystallised": false, "density_g_cm3": 7.128, "optical_permittivity_zz": 4.059, "gap_ev": {"r2scan": 3.97, "hse06": 4.948, "dielectric_dependent_pbe0": 5.65, "dielectric_dependent_pbe0_with_vibrations": 5.349}, "cations": {"La": {"anions_around": 6.348, "median_bond_angstrom": 2.466}, "Tm": {"anions_around": 5.867, "median_bond_angstrom": 2.22}}, "largest_force_left_ev_angstrom": 0.024, "structure_from_learned_potential": {"lattice_angstrom": [[11.566, 0.0, 0.0], [0.0, 11.566, 0.0], [0.0, 0.0, 11.566]], "sites_fractional": [["O", 0.9858, 0.0098, 0.2725], ["La", 0.0897, 0.0284, 0.4824], ["Tm", 0.393, 0.0046, 0.9432], ["O", 0.7965, 0.161, 0.9174], ["Tm", 0.7839, 0.207, 0.5347], ["Tm", 0.3562, 0.4328, 0.753], ["O", 0.5472, 0.4396, 0.7835], ["O", 0.2036, 0.4793, 0.652], ["La", 0.9985, 0.7002, 0.4948], ["O", 0.6198, 0.8323, 0.6469], ["La", 0.1611, 0.4629, 0.238], ["La", 0.7964, 0.8803, 0.7578], ["La", 0.9691, 0.2178, 0.2764], ["O", 0.8174, 0.3201, 0.6851], ["O", 0.3162, 0.5709, 0.3218], ["La", 0.9333, 0.1658, 0.7778], ["O", 0.5272, 0.0806, 0.8464], ["La", 0.5817, 0.0174, 0.5587], ["Tm", 0.163, 0.0283, 0.1831], ["O", 0.4075, 0.3875, 0.5652], ["O", 0.2522, 0.3379, 0.1037], ["O", 0.9888, 0.4065, 0.3637], ["O", 0.2762, 0.5479, 0.8762], ["O", 0.9746, 0.5561, 0.9097], ["La", 0.6387, 0.2477, 0.7953], ["O", 0.7345, 0.3481, 0.4116], ["Tm", 0.2811, 0.1225, 0.7105], ["Tm", 0.1141, 0.5732, 0.7854], ["La", 0.3322, 0.6952, 0.997], ["O", 0.7225, 0.0879, 0.4086], ["O", 0.18, 0.2036, 0.5883], ["Tm", 0.2318, 0.7335, 0.2938], ["O", 0.4948, 0.4037, 0.205], ["La", 0.06, 0.3703, 0.5497], ["La", 0.6618, 0.2208, 0.2618], ["O", 0.9604, 0.1827, 0.4909], ["La", 0.3295, 0.2313, 0.4466], ["O", 0.1688, 0.1589, 0.326], ["O", 0.7703, 0.0682, 0.6732], ["La", 0.004, 0.6908, 0.0868], ["O", 0.5248, 0.9322, 0.0582], ["O", 0.2142, 0.7161, 0.4872], ["O", 0.4646, 0.1555, 0.3011], ["O", 0.9607, 0.9729, 0.8417], ["Tm", 0.3131, 0.5409, 0.5059], ["La", 0.2972, 0.8145, 0.6414], ["O", 0.9423, 0.89, 0.5033], ["O", 0.3116, 0.2726, 0.8225], ["O", 0.0499, 0.6839, 0.3018], ["O", 0.5967, 0.8729, 0.3927], ["O", 0.0331, 0.306, 0.884], ["Tm", 0.132, 0.9095, 0.8512], ["O", 0.6002, 0.2228, 0.5981], ["Tm", 0.4901, 0.5819, 0.2586], ["La", 0.9111, 0.9973, 0.0486], ["O", 0.3336, 0.8531, 0.857], ["O", 0.2157, 0.3957, 0.4248], ["O", 0.3236, 0.0827, 0.0989], ["O", 0.3842, 0.0464, 0.5739], ["O", 0.738, 0.7005, 0.8577], ["O", 0.4164, 0.7456, 0.1971], ["O", 0.7445, 0.9226, 0.9413], ["O", 0.2564, 0.9174, 0.3015], ["La", 0.5994, 0.4465, 0.0277], ["La", 0.8267, 0.5062, 0.2907], ["O", 0.9799, 0.5522, 0.6419], ["La", 0.5545, 0.6613, 0.7704], ["La", 0.4549, 0.9395, 0.2523], ["La", 0.8254, 0.5239, 0.7667], ["O", 0.5391, 0.5835, 0.4302], ["La", 0.6704, 0.7637, 0.0463], ["O", 0.5602, 0.2324, 0.0489], ["O", 0.6668, 0.5836, 0.1687], ["O", 0.1337, 0.7487, 0.7549], ["Tm", 0.1838, 0.2387, 0.9636], ["O", 0.1684, 0.9725, 0.67], ["O", 0.6862, 0.5937, 0.6291], ["Tm", 0.9165, 0.3848, 0.0097], ["O", 0.7432, 0.0578, 0.1645], ["O", 0.2197, 0.071, 0.8811], ["O", 0.8044, 0.6949, 0.4083], ["Tm", 0.4042, 0.2473, 0.1488], ["O", 0.9741, 0.4994, 0.1426], ["O", 0.3996, 0.6354, 0.6492], ["La", 0.8149, 0.9116, 0.3317], ["O", 0.1939, 0.6449, 0.1259], ["O", 0.7606, 0.4119, 0.923], ["La", 0.599, 0.4269, 0.5513], ["O", 0.5207, 0.6306, 0.9736], ["O", 0.8459, 0.814, 0.142], ["Tm", 0.6482, 0.069, 0.0017], ["O", 0.8159, 0.3268, 0.1686], ["O", 0.0513, 0.1617, 0.0897], ["Tm", 0.6457, 0.7195, 0.4918], ["O", 0.0993, 0.8894, 0.0427]]}, "structure_after_r2scan": {"lattice_angstrom": [[11.94, 0.15, -0.023], [0.15, 11.108, -0.049], [-0.023, -0.049, 11.667]], "sites_fractional": [["O", 0.9934, 0.0087, 0.2628], ["La", 0.0968, 0.0109, 0.4678], ["Tm", 0.4318, 0.0596, 0.9328], ["O", 0.8246, 0.171, 0.9336], ["Tm", 0.7954, 0.2008, 0.5384], ["Tm", 0.365, 0.408, 0.7453], ["O", 0.547, 0.4267, 0.7688], ["O", 0.2091, 0.4647, 0.657], ["La", 0.9991, 0.6874, 0.4829], ["O", 0.6107, 0.8361, 0.6406], ["La", 0.1438, 0.4536, 0.2449], ["La", 0.7716, 0.9019, 0.7787], ["La", 0.9527, 0.2173, 0.2831], ["O", 0.84, 0.3268, 0.679], ["O", 0.3128, 0.5632, 0.3216], ["La", 0.9624, 0.1584, 0.7773], ["O", 0.5945, 0.0648, 0.8433], ["La", 0.567, 0.0186, 0.5475], ["Tm", 0.166, 0.0474, 0.1731], ["O", 0.4057, 0.3716, 0.5564], ["O", 0.2466, 0.3365, 0.1089], ["O", 0.9765, 0.4184, 0.3727], ["O", 0.2614, 0.4743, 0.8907], ["O", 0.9768, 0.6206, 0.8949], ["La", 0.6723, 0.2476, 0.7902], ["O", 0.7355, 0.3478, 0.4113], ["Tm", 0.2657, 0.0991, 0.7144], ["Tm", 0.1187, 0.5579, 0.7947], ["La", 0.3191, 0.6647, 0.9877], ["O", 0.72, 0.0804, 0.4169], ["O", 0.1712, 0.1931, 0.5894], ["Tm", 0.2292, 0.7322, 0.2866], ["O", 0.5031, 0.3978, 0.209], ["La", 0.0535, 0.3671, 0.5544], ["La", 0.6508, 0.2239, 0.2801], ["O", 0.9637, 0.1731, 0.482], ["La", 0.3116, 0.2203, 0.4468], ["O", 0.1574, 0.1787, 0.3149], ["O", 0.7962, 0.079, 0.683], ["La", 0.0014, 0.6855, 0.0799], ["O", 0.5405, 0.9524, 0.0629], ["O", 0.2145, 0.7217, 0.4883], ["O", 0.4563, 0.1545, 0.3058], ["O", 0.9589, 0.9549, 0.8452], ["Tm", 0.3071, 0.5355, 0.5073], ["La", 0.3041, 0.8107, 0.649], ["O", 0.9521, 0.8848, 0.4818], ["O", 0.3443, 0.2296, 0.8318], ["O", 0.0588, 0.6667, 0.298], ["O", 0.5826, 0.8716, 0.3854], ["O", 0.0302, 0.3551, 0.8712], ["Tm", 0.1352, 0.9141, 0.8611], ["O", 0.6161, 0.2182, 0.5986], ["Tm", 0.4823, 0.5825, 0.2628], ["La", 0.9234, 0.9985, 0.0519], ["O", 0.3328, 0.9457, 0.8276], ["O", 0.2028, 0.399, 0.4321], ["O", 0.3278, 0.0814, 0.0896], ["O", 0.3713, 0.0344, 0.568], ["O", 0.7215, 0.7054, 0.8634], ["O", 0.3998, 0.7424, 0.1861], ["O", 0.7581, 0.9248, 0.9688], ["O", 0.247, 0.9289, 0.2963], ["La", 0.6108, 0.4391, 0.0366], ["La", 0.8186, 0.5152, 0.2812], ["O", 0.9942, 0.562, 0.6485], ["La", 0.56, 0.6481, 0.7693], ["La", 0.4442, 0.9388, 0.2409], ["La", 0.8406, 0.5341, 0.7724], ["O", 0.5298, 0.5892, 0.4354], ["La", 0.6658, 0.7645, 0.0511], ["O", 0.5361, 0.224, 0.0322], ["O", 0.6522, 0.5928, 0.1765], ["O", 0.2021, 0.7294, 0.8215], ["Tm", 0.1885, 0.2898, 0.9416], ["O", 0.1545, 0.9461, 0.6663], ["O", 0.6909, 0.5878, 0.6284], ["Tm", 0.9021, 0.3411, 0.0163], ["O", 0.7657, 0.0764, 0.1796], ["O", 0.1424, 0.1156, 0.8568], ["O", 0.8034, 0.6946, 0.4075], ["Tm", 0.3988, 0.2517, 0.1519], ["O", 0.9616, 0.4835, 0.1327], ["O", 0.3925, 0.6161, 0.6669], ["La", 0.82, 0.9099, 0.328], ["O", 0.1914, 0.6339, 0.119], ["O", 0.7627, 0.4167, 0.9171], ["La", 0.5948, 0.4231, 0.5501], ["O", 0.5102, 0.6205, 0.969], ["O", 0.8427, 0.7952, 0.1519], ["Tm", 0.6713, 0.0829, 0.0201], ["O", 0.7706, 0.3413, 0.1574], ["O", 0.0239, 0.1955, 0.0909], ["Tm", 0.6461, 0.7201, 0.4904], ["O", 0.1077, 0.902, 0.0463]]}, "run_times": ["r²SCAN and HSE06 on the channel's crystal in our DFT code (8 atoms): 8 s on 16 vCPUs (Intel Xeon).", "melt, quench and vibrations of the glass with PET-MAD, 6 runs (95 atoms): 952 to 1,703 s each on 4 vCPUs (AMD EPYC, Intel Xeon).", "r²SCAN relaxation of the glass in our DFT code, 6 runs (95 atoms): 260 to 1,126 s each on 16 vCPUs (Intel Xeon).", "levels of the glass in our DFT code, once with HSE06 and twice with dielectric-dependent PBE0, 6 runs (95 atoms): 362 to 819 s each on 16 vCPUs (Intel Xeon).", "melt and quench of the insulator on the channel with PET-MAD, 10 runs (265 atoms): 527 to 1,507 s each on 16 vCPUs (AMD EPYC, Intel Xeon).", "r²SCAN relaxation of the stack in our DFT code, 10 runs (361 atoms): 283 to 789 s each on 16 vCPUs (Intel Xeon)."]}